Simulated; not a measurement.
{"formula": "Sr2MgCu3Ga4", "space_group": "P-4m2", "property": "electric field gradients and quadrupole couplings", "method": {"name": "r²SCAN", "program": "dft", "known_error": "In our tests on 74 crystals, 83 quadrupole couplings of various elements lay typically 10% from the measured ones, and within 25% four times in five, though small ones can be far off."}, "notes": ["The gradients are for atoms at rest. Vzz is the tensor's principal value of largest size. A coupling is the size of eQVzz/h, for the isotope's tabulated quadrupole moment Q (Stone, IAEA, INDC(NDS)-0833, 2021). A site's number counts its element's sites in the structure's order."], "caution": "Some of these results are doubtful; see the notes after them.", "values": {"sites": {"Sr": {"Vzz_1e21_V_per_m2": 2.86, "asymmetry": 0.16, "isotope": "87Sr", "quadrupole_coupling_size_MHz": 21.1, "highest_NQR_line_MHz": 3.51}, "Mg": {"Vzz_1e21_V_per_m2": -0.58, "asymmetry": 0.0, "isotope": "25Mg", "quadrupole_coupling_size_MHz": 2.8, "highest_NQR_line_MHz": 0.841}, "Cu1": {"Vzz_1e21_V_per_m2": -0.74, "asymmetry": 0.0, "Vzz_axis": "along c", "isotope": "63Cu", "quadrupole_coupling_size_MHz": 3.93, "highest_NQR_line_MHz": 1.97}, "Cu2": {"Vzz_1e21_V_per_m2": -0.81, "asymmetry": 0.25, "Vzz_axis": "along c (towards a neighbouring Ga)", "isotope": "63Cu", "quadrupole_coupling_size_MHz": 4.29, "highest_NQR_line_MHz": 2.17}, "Ga1": {"Vzz_1e21_V_per_m2": -2.68, "asymmetry": 0.0, "isotope": "69Ga", "quadrupole_coupling_size_MHz": 11.1, "highest_NQR_line_MHz": 5.54}, "Ga2": {"Vzz_1e21_V_per_m2": -2.6, "asymmetry": 0.0, "isotope": "69Ga", "quadrupole_coupling_size_MHz": 10.8, "highest_NQR_line_MHz": 5.38}, "Ga3": {"Vzz_1e21_V_per_m2": 1.78, "asymmetry": 0.5, "isotope": "69Ga", "quadrupole_coupling_size_MHz": 7.35, "highest_NQR_line_MHz": 3.83}}}, "structure": {"cell": {"a": 4.279, "c": 10.844}, "sites": [["Sr", "2g", 0, 0.5, 0.2608], ["Mg", "1a", 0, 0, 0], ["Cu", "1b", 0.5, 0.5, 0], ["Cu", "2g", 0, 0.5, 0.6213], ["Ga", "1c", 0.5, 0.5, 0.5], ["Ga", "1d", 0, 0, 0.5], ["Ga", "2g", 0, 0.5, 0.8529]], "relaxed_in": "r²SCAN", "starting_structure": "a calculated one from the Alexandria database"}, "ground_state": {"method": "r²SCAN", "program": "dft", "energy_above_hull_meV_per_atom": 103, "magnetic_order": "none"}, "notes_on_the_results": {"notes": ["By Löwdin's projections, Cu1's d orbitals hold 9.74 electrons, and dxy + dx²−y² − (dxz + dyz)/2 − dz² is +0.02, with z along the axis of Vzz; Cu2's d orbitals hold 9.69 electrons, and dxy + dx²−y² − (dxz + dyz)/2 − dz² is −0.01, with z along the axis of Vzz. These counts move charge from anions to cations, so they compare only between sites with like neighbours, and to about 0.03 electron. A positive imbalance makes Vzz more positive, but uneven p orbitals, which aren't counted, often outweigh it.", "At Sr, Mg, Ga1, Ga2 and Ga3, a coarser mesh of k-points may change the gradient by up to a quarter, or by 0.04 × 10²¹ V/m² where it is small."]}, "run_times": {"this_property": ["r²SCAN single point with electric field gradients, 2 runs (10 atoms): 28 s (968 k-points) and 67 s (1,960 k-points) on 16 vCPUs (Intel Xeon).", "r²SCAN single point (10 atoms, 432 k-points): 1.8 min on 4 vCPUs (Intel Xeon).", "Together these used 32 vCPU-minutes."]}}